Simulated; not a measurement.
{"formula": "HfP2S6", "space_group": "P4_2/m", "property": "lattice thermal conductivity", "of": {"temperature_K": 300}, "method": {"name": "the phonons' Boltzmann equation with three-phonon, four-phonon and isotope scattering, and wave-like tunnelling between branches, on forces from r²SCAN", "program": "The DFT code, phono3py 4.13 and FourPhonon 1.3, with our own scripts for the force constants", "known_error": "In our test of r²SCAN near 300 K on 44 crystals that are bonded in three dimensions, it lay typically 13% above single crystals' measured values and 50% above polycrystals', and one in ten was off by a factor of 2."}, "notes": ["The crystal is taken as perfectly ordered, and any mixing of its elements on one kind of site, as in a solid solution, would usually lower the conductivity, and greatly if their masses differ widely.", "The conductivity is a mean over directions, for the perfect lattice as it is at 0 K, whether or not that survives to this temperature.", "The force constants were fitted to the forces in 78 randomly displaced supercells, with Born charges found by perturbation theory with r²SCAN.", "The strongest bonds set the cubic forces' share, which says little of a loosely held atom.", "The carriers' medians are weighted by the heat that each mode carries, and that of the free path needn't be the product of the other two. These medians follow whichever modes still carry the heat, so more scattering can raise them.", "Branches are counted from the lowest at each wavevector.", "The phonons' mesh has 405 wavevectors, and a listed mode's share of the heat is that of all its equivalent wavevectors together. The modes nearest Γ also stand for the longer waves that the mesh misses, so their shares, and those of the lowest frequencies, depend on the mesh.", "Tunnelling between branches is in the conductivity, and is left out of the shares of the heat and of the medians.", "An element's sites are numbered in the order in which the structure lists them.", "Wavevectors q are in the reciprocal axes of the conventional cell.", "The values leave out spin–orbit coupling.", "The remaining notes are on the crystal's structure and ground state.", "The gap in r²SCAN is typically 20 to 30% too narrow, by our tests."], "caution": "The crystal's structure or ground state is in some doubt; see the notes after the results.", "structure": {"cell": {"a": 6.779, "c": 9.53}, "sites": [["Hf", "2e", 0, 0, 0.25], ["P", "4j", 0.0545, 0.3421, 0], ["S", "4j", 0.1816, 0.8424, 0], ["S", "8k", 0.2057, 0.3045, 0.1798]], "relaxed_in": "r²SCAN", "starting_structure": "a guess, made by putting other elements into another crystal's structure, and relaxing or resizing it with learned potentials"}, "values": {"conductivity_W_per_m_K": 1.4, "conductivity_by_axis_W_per_m_K": {"a": 1.5, "b": 1.5, "c": 1.2}, "isotopically_pure_conductivity_W_per_m_K": 1.4, "conductivity_in_100_nm_grains_W_per_m_K": 0.93, "conductivity_by_axis_within_one_100_nm_grain_W_per_m_K": {"a": 0.88, "b": 0.88, "c": 1.0}, "frequency_below_which_heat_is_carried_in_100_nm_grains_cm-1": {"50%": 38, "90%": 194}, "percent_of_heat_by_the_lowest_three_branches_in_100_nm_grains": 70, "lattice_thermal_diffusivity_mm2_per_s": 0.99, "isochoric_heat_capacity_MJ_per_m3_K": 1.44, "heat_carriers": {"median_free_path_nm": 44, "median_speed_km_per_s": 2.2, "median_lifetime_ps": 19, "percent_of_heat_capacity_that_carries_half_the_heat": 0.42}, "frequency_below_which_heat_is_carried_cm-1": {"50%": 24, "90%": 83}, "percent_of_heat_by_frequency_cm-1": {"0 to 25": 51, "25 to 50": 29, "50 to 75": 9, "75 to 100": 2, "100 to 125": 1, "125 to 150": 1, "150 to 175": 1, "175 to 200": 1, "200 to 225": 1, "over 225": 5}, "percent_of_heat_by_branch": {"1": 28, "2": 18, "3": 35, "4": 2, "5": 4, "6": 2, "7 to 54": 11}, "modes_that_carry_the_most_heat": [{"branch": 3, "at": "q = (1/9, 0, 0)", "equivalent_wavevectors": 4, "frequency_cm-1": 20, "speed_km_per_s": 3.5, "lifetime_ps": 82, "percent_of_heat": 11.5}, {"branch": 3, "at": "q = (1/9, 1/9, 0)", "equivalent_wavevectors": 4, "frequency_cm-1": 23, "speed_km_per_s": 2.8, "lifetime_ps": 92, "percent_of_heat": 7.9}, {"branch": 1, "at": "q = (1/9, 0, 0)", "equivalent_wavevectors": 4, "frequency_cm-1": 7, "speed_km_per_s": 1.3, "lifetime_ps": 280, "percent_of_heat": 5.9}, {"branch": 3, "at": "q = (1/9, 0, 1/5)", "equivalent_wavevectors": 8, "frequency_cm-1": 39, "speed_km_per_s": 4.5, "lifetime_ps": 7.1, "percent_of_heat": 3.5}, {"branch": 2, "at": "q = (1/9, 1/9, 0)", "equivalent_wavevectors": 4, "frequency_cm-1": 20, "speed_km_per_s": 2.4, "lifetime_ps": 59, "percent_of_heat": 3.5}, {"branch": 2, "at": "q = (1/9, 0, 1/5)", "equivalent_wavevectors": 8, "frequency_cm-1": 23, "speed_km_per_s": 2.4, "lifetime_ps": 20, "percent_of_heat": 2.8}, {"branch": 2, "at": "q = (1/9, 0, 0)", "equivalent_wavevectors": 4, "frequency_cm-1": 12, "speed_km_per_s": 2.1, "lifetime_ps": 55, "percent_of_heat": 2.7}, {"branch": 1, "at": "q = (1/9, 2/9, 0)", "equivalent_wavevectors": 4, "frequency_cm-1": 24, "speed_km_per_s": 2.6, "lifetime_ps": 41, "percent_of_heat": 2.6}], "heat_capacity_weighted_anharmonic_linewidth_percent_of_frequency": 4.0, "cubic_forces_at_classical_thermal_displacements_percent_of_harmonic": 15, "four_phonon_percent_of_heat_carrying_phonons_scattering": 10, "tunnelling_percent_of_conductivity": 10}, "ground_state": {"method": "r²SCAN", "program": "dft", "energy_above_hull_meV_per_atom": 25, "magnetic_order": "none"}, "notes_on_the_results": {"notes": ["The conductivity would be 12% higher without four-phonon scattering, and unchanged in the relaxation-time approximation.", "Our own correction for the longest sound waves, which phono3py's mesh samples poorly, gives 15% of the conductivity.", "The grains' walls are taken to scatter every phonon. The conductivity in grains includes 0.15 W/(m K) of tunnelling, which was calculated again with the walls' scattering added to the modes' widths. The values by axis within one grain include tunnelling.", "Tunnelling isn't calculated again for the mean values without four-phonon scattering and with one isotope of each element, but is held at 0.15 W/(m K).", "By the fitted force constants, the lowest optical mode at Γ is 47 cm⁻¹, with 55% of its kinetic energy on S (45% on S2 and 10% on S1) and 43% on Hf; and the lowest mode of the waves that double the cell, at X, is 29 cm⁻¹, moving the atoms mostly perpendicular to c, with 49% of its kinetic energy on Hf, 40% on S (23% on S2 and 17% on S1) and 10% on P. Under 40 cm⁻¹ the fit can be off by tens of cm⁻¹, and can hide a weak instability. A mode can be low because its atoms are heavy, so these shares needn't show which atom is held most loosely.", "A separate calculation of its harmonic spectrum, by frozen waves, found no imaginary mode at its own wavevectors.", "The remaining notes are on the crystal's structure and ground state.", "The crystal lies 25 meV per atom above another structure of this formula, one from the Materials Project in space group Fdd2."]}, "run_times": {"this_property": ["Drawing of randomly displaced supercells: 2 s on 4 vCPUs (AMD EPYC).", "r²SCAN single point, 82 runs: from 10 s (90 atoms, 3 k-points) to 69 s (90 atoms, 12 k-points) on 16 vCPUs (Intel Xeon), summing to 32 min.", "r²SCAN DFPT permittivity and Born charges with their ground state (18 atoms, 36 k-points, further k-points of its own for the field's response): 24 s on 16 vCPUs (Intel Xeon).", "phono3py and FourPhonon, phonon Boltzmann transport with three-phonon scattering and randomly sampled four-phonon processes, after a fit of force constants to given forces (18 atoms, 405 three-phonon q-points): 4.5 min on 16 vCPUs (AMD EPYC).", "Together these used 9.8 vCPU-hours."]}}